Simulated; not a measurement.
{"formula": "Sc2Te3", "space_group": "P-31c", "property": "large polarons", "method": {"name": "r²SCAN+rVV10, by Fröhlich's model and Feynman's solution of it, from the band masses, the Born charges and the vibrations at Γ, with the response to a field in r²SCAN", "program": "dft", "known_error": "In our tests on six simple semiconductors and halides, the electrons' coupling lay within 20% of the value that follows from measurements in five (listed by Devreese, arXiv:cond-mat/0004497) and was half of it in CuCl (whose measured phonon we took from memory), and holes, edges of d or f bands and compounds of Pb, Bi or Po weren't tested."}, "notes": ["Spin–orbit coupling is left out. Where an edge is made of the levels of Te, other than s levels, it can change that carrier's mass severalfold, and the other values change with the mass.", "Masses are in electron masses, at the polar phonons' energy from each band edge, and α is the Fröhlich coupling. The model leaves out short-range forces, which can trap a carrier whatever its α.", "Here k is in the reciprocal vectors of the cell that is given.", "The remaining notes are on the crystal's structure and ground state.", "The ground state's band edges weren't searched for again with spin–orbit coupling, so its gap with that may be too wide. The ground state's two gaps alone don't show whether spin–orbit coupling has inverted the bands.", "With spin–orbit coupling a gap in r²SCAN+rVV10 is usually too narrow, unless the bands are inverted, so it needn't be nearer the real one than the gap without."], "caution": "Some of these results are doubtful; see the notes after them.", "structure": {"cell": {"a": 7.139, "c": 13.571}, "sites": [["Sc", "2b", 0, 0, 0], ["Sc", "2c", "1/3", "2/3", 0.25], ["Sc", "4f", "1/3", "2/3", 0.5077], ["Te", "12i", 0.0058, 0.3346, 0.1251]], "relaxed_in": "r²SCAN+rVV10", "starting_structure": "a calculated one from the Open Quantum Materials Database"}, "values": {"electron_frohlich_coupling": null, "electron_polaron_binding_meV": null, "electron_polaron_mass_m_e": null, "hole_frohlich_coupling": 0.419, "hole_polaron_binding_meV": 12, "hole_polaron_mass_m_e": 0.28, "mean_longitudinal_polar_phonon_meV": 30}, "ground_state": {"method": "r²SCAN+rVV10", "program": "dft", "energy_above_hull_meV_per_atom": 0, "magnetic_order": "none"}, "notes_on_the_results": {"notes": ["ε∞ is 12.13 and ε₀ is 22.9, and 1/ε∞ − 1/ε₀, as a mean over directions, is 0.0389. The longitudinal polar modes that screen most lie at about 31 meV.", "Electrons, at a point near k = (0.33, 0.33, 0.47): the conductivity mass is 0.80, and α uses ⟨√m⟩² = 0.82, over 2 bands. Summed over the polar modes, α is 0.76, and with a mean phonon of 30 meV the length √(ħ/2mω) is 12.5 Å. The polaron is bound by 22.7 meV, and its mass is 0.92. By direction and band, the masses run from about 0.53 to 1.7 or more, so one mass stands for them only roughly. None of these numbers for the electrons counts as a value, since in r²SCAN+rVV10 another valley at M, or a flat stretch of the band, lies within 0.05 eV of their edge, and the model leaves that out.", "Holes, at Γ: the conductivity mass is 0.26, and α uses ⟨√m⟩² = 0.25, over 2 bands. Summed over the polar modes, α is 0.42, and with a mean phonon of 30 meV the length √(ħ/2mω) is 22.7 Å. The polaron is bound by 12.5 meV, and its mass is 0.28. By direction and band, the masses run from about 0.10 to 0.58 or more, so one mass stands for them only roughly.", "With so narrow a calculated gap, ε∞ and a light band's mass can be far off, and the polarons' values with them.", "Spin–orbit coupling more than halves the gap in r²SCAN+rVV10, so these values, which leave it out, may be far off.", "The remaining notes are on the crystal's structure and ground state.", "In r²SCAN+rVV10, a gap as narrow as this crystal's is often half the real one, or less."]}, "run_times": {"this_property": ["r²SCAN+rVV10 finite-difference Γ-point phonons with their ground state (20 atoms, 75 k-points): 4.9 min on 16 vCPUs (Intel Xeon).", "r²SCAN DFPT permittivity and Born charges with their ground state (20 atoms, 75 k-points, further k-points of its own for the field's response): 2.5 min on 16 vCPUs (Intel Xeon).", "r²SCAN+rVV10 single point with band energies, 5 runs (20 atoms, 48 k-points): from 8 s (bands at 6 k-points) to 37 s (bands at 56 k-points) on 16 vCPUs (Intel Xeon), summing to 1.7 min.", "r²SCAN+rVV10 single point with band energies (20 atoms, 48 k-points, bands at 1 k-point): 28 s on 4 vCPUs (Intel Xeon).", "Together these used 2.4 vCPU-hours."]}}